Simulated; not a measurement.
{"property": "hyperfine couplings of a paramagnetic defect, as ESR and ENDOR would see them", "host": "polar orthorhombic HfO₂", "formula": "HfO2", "defect": "N on a site of O next to Sr on a site of Hf", "symbol": "N_O–Sr_Hf", "charge": 0, "spin_S": "1/2", "lies_on": "site 1 of O's 2 kinds (3 Hf at a mean 2.10 Å in the crystal)", "method": "Every coupling is calculated by DFT, and not measured, in the plane-wave PAW program VASP 6.6.1 (a patched build), with the tensors as in Szász, Hornos, Marsman and Gali (Phys. Rev. B 88, 075202). Each is under its method's name: the screened hybrid HSE06; DD-PBE0, an unscreened hybrid with a share of 1/ε∞ = 0.212 of exact exchange (with ε∞ from r²SCAN in our DFT code); the meta-GGA r²SCAN; or the GGA PBEsol. With less exact exchange a trapped carrier tends to spread further. The cell has 144 sites, on r²SCAN's lattice from our DFT code, with the Γ point alone, a cutoff of 400 eV and the PAW files Hf_sv, N, O and Sr_sv_GW. The starting structure and the spin came from an earlier search over sites, shapes and spins, in r²SCAN and HSE06 in our DFT code. HSE06 relaxed it at that spin, aiming at forces under 0.05 eV/Å. Each method was then made self-consistent at that one structure and spin, from HSE06's orbitals. The contact term includes VASP's perturbative term for the core's polarisation at N and O, which VASP finds with a GGA's potential in every method. It leaves out the frozen core's polarisation at Hf and Sr. No quadrupole coupling is given for Hf, as the field gradient there depends too much on the PAW file or on spin–orbit coupling. The calculation is scalar-relativistic, with no spin–orbit coupling, and so has no g shift and no orbital term. It has no vibrations either. Nuclear spins, moments and abundances are from EasySpin's table, after Stone (IAEA INDC(NDS)-0658 and 0650).", "lab_check": "For nuclei other than transition-metal guests' own, the method passed its check against 73 measured couplings of 45 centres: HSE06's median error in a coupling's size was 7%, with 65 within 30%. DD-PBE0's was 7%, r²SCAN's 10% and PBEsol's 19%. HSE06's median error in 16 measured quadrupole couplings' sizes was 8%, and 58 of 71 centres had the point group of their source's model. Signs weren't checked, and many of the measured values were read from abstracts or from others' tables. Another 8 measured centres have no finished calculation.", "known_error": "In tests in HSE06 on a few centres, the largest coupling of the atom with the most spin changed by up to 7% in a cell twice as large (5 centres, in SiC, AlN, Si₃N₄ and HfO₂), by up to 3% with a higher cutoff and finer grids (9 centres), and by under 1% when relaxed further (10). In the first two of those tests, weaker couplings changed by up to 11% and 6%. All of those were at the Γ point. For five more centres in smaller cells of InGaZnO₄, In₂O₃ and ZnO, three of them at a mean-value point, the higher cutoff and finer grids changed none by over 4%. In narrower gaps the spin reaches further, and the errors are larger: for Se⁺ in Si, in PBEsol, 512 sites on a mesh changed the nearest Si's coupling by about 20%, and a weaker one by over a factor of two. Each PAW file was tested on a few small radicals or free ions, against all-electron X2C in PySCF in the same functional, with the coupling's operator by our own code. Each isotope below has VASP's error in a for the worst test with s-like spin, and for the worst with pure p or d spin, whose a comes from polarisation alone, where there was such a test. Those errors are percentages of the all-electron HSE06 value, and a positive one lies on the side away from zero. With p or d spin, much of r²SCAN's and PBEsol's difference from HSE06 in a is this error in the core's treatment, so b and the atoms' spins compare the functionals more fairly. The field gradients weren't tested in that way. Quadrupole couplings of B, Zn, Ga, Ge and In may be somewhat off. Searching 61 defects again, with three times the random moves, found a lower state at 7 of their 183 stable charges (4%).", "definitions": "Couplings are for H = S·A·I, with the state's whole spin S, and include the sign of the isotope's magnetic moment. The isotropic part a is the contact term. The axial part b is half of the dipolar principal value of largest size, so an axial tensor has a + 2b along its axis and a − b across it. At g = 2, 28.0 MHz splits a line by 1 mT. Vzz is the electric field gradient's principal value of largest size, and η is |Vxx − Vyy|/|Vzz|. In the methods other than HSE06, b and Vzz are from the principal values whose axes lie nearest to HSE06's. An atom's spin is the net spin, in electrons, of all the space that is nearer to it than to any other atom, so a vacancy's is shared among its neighbours. The parts by angular momentum are those within its PAW sphere, which misses much of a diffuse orbital and can take in some of a neighbour's. Places are in Å from the defect's middle. They and the axes are in the Cartesian frame of the primitive cell below. A small v is a vacancy.", "notes": ["In the search for starts this host's cell held electrons even around isovalent Zr, so a weakly held electron may be partly the host's own."], "structure_in_HSE06": {"in_words": "One N lies 0.97 Å from a 3-fold site of O, with 1 O at 1.38 Å, 2 Hf at 2.16 to 2.17 Å and 1 Sr at 2.71 Å. One Sr lies on a 7-fold site of Hf, with 7 O at 2.34 to 2.92 Å and 1 N at 2.71 Å. Those two atoms are 2.71 Å apart. Of the host's other atoms, these have drawn together: Hf–O from 3.25 to 2.28 Å.", "atoms_as_element_x_y_z_spin": ["N -0.56 1.16 -0.43 0.75", "Sr 0.56 -1.16 0.43 0.00", "O -0.75 2.47 -0.82 0.14", "Hf 0.50 1.35 -2.31 -0.01", "Hf -2.32 1.08 0.83 0.00", "O -0.81 -2.47 1.79 0.00", "O 2.57 -0.25 -0.42 0.00", "O 1.33 -0.31 2.56 0.00", "O -0.97 -2.49 -0.93 0.00", "O 1.90 -2.84 -0.89 0.00", "O 1.98 -2.78 1.78 0.00", "O -0.76 2.65 1.71 0.02", "O 1.76 2.31 -0.86 0.01", "O -1.30 0.28 -2.83 0.03", "O -2.72 -0.49 -0.33 0.02", "O -1.25 0.19 2.29 0.01"]}, "spin_on_all_atoms_by_element": {"HSE06": {"Hf": 0.0, "N": 0.75, "O": 0.24, "Sr": 0.0}, "DD-PBE0": {"Hf": 0.01, "N": 0.74, "O": 0.25, "Sr": 0.0}, "r²SCAN": {"Hf": 0.0, "N": 0.73, "O": 0.26, "Sr": 0.0}, "PBEsol": {"Hf": 0.02, "N": 0.67, "O": 0.31, "Sr": 0.0}}, "isotopes": {"¹⁴N": {"I": "1", "γ/2π_MHz/T": 3.078, "Q_barn": 0.02044, "natural_abundance_percent": 99.632, "tests_on_radicals": {"with s-like spin": {"all_electron_a_in_HSE06_MHz": 127, "VASP's_error_percent": {"HSE06": 2, "r²SCAN": 13, "PBEsol": 5}}, "with pure p spin": {"all_electron_a_in_HSE06_MHz": 26.2, "VASP's_error_percent": {"HSE06": 6, "r²SCAN": 67, "PBEsol": 22}}, "VASP's_error_in_b_in_HSE06_percent": 3}}, "⁸⁷Sr": {"I": "9/2", "γ/2π_MHz/T": -1.851, "Q_barn": 0.305, "natural_abundance_percent": 7.0, "tests_on_radicals": {"with s-like spin": {"all_electron_a_in_HSE06_MHz": -405, "VASP's_error_percent": {"HSE06": -2, "r²SCAN": 24, "PBEsol": -1}}, "VASP's_error_in_b_in_HSE06_percent": 8}}, "¹⁷O": {"I": "5/2", "γ/2π_MHz/T": -5.774, "Q_barn": -0.0256, "natural_abundance_percent": 0.038, "tests_on_radicals": {"with s-like spin": {"all_electron_a_in_HSE06_MHz": -275, "VASP's_error_percent": {"HSE06": 3, "r²SCAN": 15, "PBEsol": 6}}, "with pure p spin": {"all_electron_a_in_HSE06_MHz": -58.8, "VASP's_error_percent": {"HSE06": 5, "r²SCAN": 69, "PBEsol": 19}}, "VASP's_error_in_b_in_HSE06_percent": 2}}, "¹⁷⁷Hf": {"I": "7/2", "γ/2π_MHz/T": 1.728, "Q_barn": 3.37, "natural_abundance_percent": 18.6, "tests_on_radicals": {"with pure d spin": "none", "with s-like spin": {"all_electron_a_in_HSE06_MHz": 511, "VASP's_error_percent": {"HSE06": 10, "r²SCAN": 10, "PBEsol": 12}}, "VASP's_error_in_b_in_HSE06_percent": -7}}}, "about_the_shells": "No symmetry was imposed on the runs. The approximate point group has those of the crystal's operations that keep the nearby atoms within 0.07 Å (0.2 Å in a flexible network, if its bonds match), and the main spins and their couplings within 15%, in HSE06 or on a mesh if one was run. Spins and tensors are averaged over it, since the supercell and its k-point often have less symmetry than the defect. Where they split like nuclei by more than that, the group found is too low. A shell is the nuclei of one element that lie about as far from the defect's middle and whose principal values match within about 5% of the largest, by symmetry or by chance. Its values are their mean, and its place, neighbours and axis are those of one of them. Only the defect's own atoms, those with the most spin and the most strongly coupled are given, and none that lies nearly as close to the defect's image in the next cell. The values are for one frozen structure, whose spin can be gathered on fewer atoms than ESR finds. A real centre that hops or tunnels between like distortions shows their average, and one on another of the host's sites may differ.", "approximate_point_group": "C1", "shells": [{"nucleus": "¹⁴N", "count": 1, "role": "the defect's own and the one with the most spin in HSE06", "place_Å": "-0.56 1.16 -0.43", "neighbours": "1 O at 1.38 Å, 2 Hf at 2.16 to 2.17 Å and 1 Sr at 2.71 Å", "spin_on_each_atom": {"HSE06": 0.749, "DD-PBE0": 0.74, "r²SCAN": 0.731, "PBEsol": 0.668}, "spin_in_its_sphere_in_HSE06": {"s": 0.02, "p": 0.508}, "isotropic_a_MHz": {"HSE06": 28.5, "DD-PBE0": 26.6, "r²SCAN": 51.5, "PBEsol": 17.6}, "core's_part_of_a_in_HSE06_MHz": -39.4, "axial_b_MHz": {"HSE06": 39.5, "DD-PBE0": 39.1, "r²SCAN": 39.6, "PBEsol": 34.7}, "principal_values_in_HSE06_MHz": [107, -12.1, -9.82], "axis_of_b_in_HSE06": "0.68 0.30 0.67", "quadrupole_coupling_eQVzz/h_MHz": {"HSE06": -6.72, "DD-PBE0": -6.68, "r²SCAN": -6.68, "PBEsol": -6.16}, "η_in_HSE06": 0.6}, {"nucleus": "⁸⁷Sr", "count": 1, "role": "the defect's own", "place_Å": "0.56 -1.16 0.43", "from_the_nearest_atom_with_the_most_spin_Å": 2.71, "neighbours": "7 O at 2.34 to 2.92 Å and 1 N at 2.71 Å", "spin_on_each_atom": {"HSE06": 0.002, "DD-PBE0": 0.002, "r²SCAN": 0.002, "PBEsol": 0.003}, "spin_in_its_sphere_in_HSE06": {"d": 0.001}, "isotropic_a_MHz": {"HSE06": 0.47, "DD-PBE0": 0.41, "r²SCAN": 0.65, "PBEsol": -0.07}, "axial_b_MHz": {"HSE06": -0.34, "DD-PBE0": -0.34, "r²SCAN": -0.36, "PBEsol": -0.3}, "principal_values_in_HSE06_MHz": [0.91, 0.72, -0.2], "axis_of_b_in_HSE06": "0.03 0.96 0.27", "quadrupole_coupling_eQVzz/h_MHz": {"HSE06": 84.9, "DD-PBE0": 84.9, "r²SCAN": 85.4, "PBEsol": 81.8}, "η_in_HSE06": 0.83}, {"nucleus": "¹⁷O", "count": 1, "place_Å": "-0.75 2.47 -0.82", "from_the_nearest_atom_with_the_most_spin_Å": 1.38, "neighbours": "1 N at 1.38 Å and 4 Hf at 2.25 to 2.66 Å", "spin_on_each_atom": {"HSE06": 0.144, "DD-PBE0": 0.146, "r²SCAN": 0.144, "PBEsol": 0.155}, "spin_in_its_sphere_in_HSE06": {"s": 0.002, "p": 0.109}, "isotropic_a_MHz": {"HSE06": -14.5, "DD-PBE0": -13.1, "r²SCAN": -25.4, "PBEsol": -6.24}, "core's_part_of_a_in_HSE06_MHz": 20.1, "axial_b_MHz": {"HSE06": -26.6, "DD-PBE0": -26.7, "r²SCAN": -25.6, "PBEsol": -26.7}, "principal_values_in_HSE06_MHz": [-67.7, 14.0, 10.3], "axis_of_b_in_HSE06": "0.67 0.35 0.66", "quadrupole_coupling_eQVzz/h_MHz": {"HSE06": -11.7, "DD-PBE0": -11.7, "r²SCAN": -11.8, "PBEsol": -10.8}, "η_in_HSE06": 0.49}, {"nucleus": "¹⁷O", "count": 1, "place_Å": "-1.30 0.28 -2.83", "from_the_nearest_atom_with_the_most_spin_Å": 2.65, "neighbours": "3 Hf at 2.06 to 2.15 Å", "spin_on_each_atom": {"HSE06": 0.031, "DD-PBE0": 0.032, "r²SCAN": 0.035, "PBEsol": 0.043}, "spin_in_its_sphere_in_HSE06": {"s": 0.002, "p": 0.026}, "isotropic_a_MHz": {"HSE06": -12.3, "DD-PBE0": -12.1, "r²SCAN": -14.3, "PBEsol": -10.8}, "core's_part_of_a_in_HSE06_MHz": 4.2, "axial_b_MHz": {"HSE06": -5.47, "DD-PBE0": -5.6, "r²SCAN": -6.22, "PBEsol": -6.88}, "principal_values_in_HSE06_MHz": [-23.3, -6.93, -6.78], "axis_of_b_in_HSE06": "0.14 0.27 0.95", "quadrupole_coupling_eQVzz/h_MHz": {"HSE06": 2.46, "DD-PBE0": 2.42, "r²SCAN": 2.3, "PBEsol": 2.15}, "η_in_HSE06": 0.25}, {"nucleus": "¹⁷⁷Hf", "count": 1, "place_Å": "-2.32 1.08 0.83", "from_the_nearest_atom_with_the_most_spin_Å": 2.17, "neighbours": "7 O at 1.99 to 2.66 Å and 1 N at 2.17 Å", "spin_on_each_atom": {"HSE06": -0.003, "DD-PBE0": -0.003, "r²SCAN": -0.004, "PBEsol": -0.001}, "spin_in_its_sphere_in_HSE06": {"d": -0.004}, "isotropic_a_MHz": {"HSE06": -15.8, "DD-PBE0": -15.3, "r²SCAN": -17.8, "PBEsol": -14.0}, "axial_b_MHz": {"HSE06": 0.94, "DD-PBE0": 0.94, "r²SCAN": 0.93, "PBEsol": 0.95}, "principal_values_in_HSE06_MHz": [-17.4, -16.1, -13.9], "axis_of_b_in_HSE06": "-0.05 -0.21 0.98"}, {"nucleus": "¹⁷⁷Hf", "count": 1, "place_Å": "0.50 1.35 -2.31", "from_the_nearest_atom_with_the_most_spin_Å": 2.16, "neighbours": "6 O at 1.99 to 2.25 Å and 1 N at 2.16 Å", "spin_on_each_atom": {"HSE06": -0.009, "DD-PBE0": -0.009, "r²SCAN": -0.01, "PBEsol": -0.007}, "spin_in_its_sphere_in_HSE06": {"p": -0.001, "d": -0.009}, "isotropic_a_MHz": {"HSE06": -14.9, "DD-PBE0": -14.3, "r²SCAN": -16.4, "PBEsol": -12.4}, "axial_b_MHz": {"HSE06": -0.47, "DD-PBE0": -0.45, "r²SCAN": -0.46, "PBEsol": -0.42}, "principal_values_in_HSE06_MHz": [-15.8, -14.5, -14.3], "axis_of_b_in_HSE06": "-0.10 0.73 -0.67"}, {"nucleus": "¹⁷⁷Hf", "count": 1, "place_Å": "0.77 3.64 0.51", "from_the_nearest_atom_with_the_most_spin_Å": 2.97, "neighbours": "7 O at 2.02 to 2.34 Å", "spin_on_each_atom": {"HSE06": 0.008, "DD-PBE0": 0.008, "r²SCAN": 0.009, "PBEsol": 0.011}, "spin_in_its_sphere_in_HSE06": {"p": 0.001, "d": 0.006}, "isotropic_a_MHz": {"HSE06": 10.9, "DD-PBE0": 11.2, "r²SCAN": 11.6, "PBEsol": 12.9}, "axial_b_MHz": {"HSE06": 1.68, "DD-PBE0": 1.74, "r²SCAN": 1.68, "PBEsol": 2.08}, "principal_values_in_HSE06_MHz": [14.2, 9.32, 9.07], "axis_of_b_in_HSE06": "0.60 0.31 0.74"}, {"nucleus": "¹⁷O", "count": 1, "place_Å": "-2.72 -0.49 -0.33", "from_the_nearest_atom_with_the_most_spin_Å": 2.72, "neighbours": "3 Hf at 1.99 to 2.18 Å", "spin_on_each_atom": {"HSE06": 0.017, "DD-PBE0": 0.018, "r²SCAN": 0.019, "PBEsol": 0.022}, "spin_in_its_sphere_in_HSE06": {"s": 0.001, "p": 0.014}, "isotropic_a_MHz": {"HSE06": -6.17, "DD-PBE0": -6.0, "r²SCAN": -7.08, "PBEsol": -5.08}, "core's_part_of_a_in_HSE06_MHz": 2.34, "axial_b_MHz": {"HSE06": -3.17, "DD-PBE0": -3.23, "r²SCAN": -3.54, "PBEsol": -3.74}, "principal_values_in_HSE06_MHz": [-12.5, -3.06, -2.95], "axis_of_b_in_HSE06": "0.82 0.50 -0.29", "quadrupole_coupling_eQVzz/h_MHz": {"HSE06": 1.09, "DD-PBE0": 1.06, "r²SCAN": 0.99, "PBEsol": 0.95}, "η_in_HSE06": 0.69}], "agreement_between_methods": {"about": "Each is against HSE06. The overlap is 1 − Σ|s − s′|/Σ(|s| + |s′|) over all atoms, and is 1 where their spins are the same. The counts and the mean are over the shells above that have a principal value of 5 MHz or more in HSE06, and the mean is of the changes' sizes, in the principal value whose axis lies nearest to that of HSE06's largest. DD-PBE0 has nearly HSE06's share of exact exchange in this host, so their agreement is little test.", "DD-PBE0": {"overlap_of_the_atoms'_spins": 0.99, "shells_with_the_same_sign_of_a": "7 of 7", "same_strongest_shell": true, "mean_change_in_the_largest_principal_value_percent": 2}, "r²SCAN": {"overlap_of_the_atoms'_spins": 0.98, "shells_with_the_same_sign_of_a": "7 of 7", "same_strongest_shell": true, "mean_change_in_the_largest_principal_value_percent": 13}, "PBEsol": {"overlap_of_the_atoms'_spins": 0.92, "shells_with_the_same_sign_of_a": "7 of 7", "same_strongest_shell": true, "mean_change_in_the_largest_principal_value_percent": 12}}, "host_crystal": {"space_group": "Pca2_1", "primitive_cell_Å": ["0.0000 5.0301 0.0000", "0.0000 0.0000 5.0588", "5.2461 0.0000 0.0000"], "supercell_matrix": [[-2, 1, -1], [1, -2, -1], [-1, -2, 1]], "nearest_image_Å": 12.4}, "run_times": ["a rough start in PBEsol or PBEsol+U, an HSE06 relaxation, and the couplings in HSE06 and then in the three other methods, in VASP (144 atoms): 8,680 s on 16 vCPUs (AMD EPYC)."]}